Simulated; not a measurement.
{"formula": "Na3YBr6", "space_group": "P2_1/c", "property": "lattice thermal conductivity", "of": {"temperature_K": 300}, "method": {"name": "the phonons' Boltzmann equation with three-phonon, four-phonon and isotope scattering, and wave-like tunnelling between branches, on forces from r²SCAN+rVV10", "program": "The DFT code, phono3py 4.13 and FourPhonon 1.3, with our own scripts for the force constants", "known_error": "In our tests near 300 K, some in PBEsol, crystals that were too anharmonic for this method or had imaginary modes came out at 0.3 to 4 times the measured value."}, "notes": ["The crystal is taken as perfectly ordered, and any mixing of its elements on one kind of site, as in a solid solution, would usually lower the conductivity, and greatly if their masses differ widely.", "An element's sites are numbered in the order in which the structure lists them.", "Wavevectors q are in the reciprocal axes of the conventional cell.", "The remaining notes are on the crystal's structure and ground state.", "The gap of a halide in r²SCAN+rVV10 is typically 25 to 35% too narrow, by our tests."], "caution": "Some of these results are doubtful; see the notes after them.", "values": {"conductivity_W_per_m_K": null}, "structure": {"cell": {"a": 7.046, "b": 7.655, "c": 12.649, "beta": 122.91}, "sites": [["Na", "2a", 0, 0, 0], ["Na", "4e", 0.204, 0.0972, 0.7435], ["Y", "2d", 0.5, 0, 0.5], ["Br", "4e", 0.1058, 0.1786, 0.4288], ["Br", "4e", 0.2575, 0.688, 0.423], ["Br", "4e", 0.4077, 0.0574, 0.2574]], "relaxed_in": "r²SCAN+rVV10", "starting_structure": "a calculated one from the Materials Project"}, "ground_state": {"method": "r²SCAN+rVV10", "program": "dft", "energy_above_hull_meV_per_atom": 7, "magnetic_order": "none"}, "notes_on_the_results": {"notes": ["The conductivity isn't settled, since at 300 K the calculated widths of its phonons are on average 17.8% of their frequencies, counting none as over 100%, and we trust this perturbation theory only up to 8%. Without four-phonon scattering, whose calculated rates are unsure once they are so high, the mean width would be 10.6%. The fitted force constants give no imaginary phonon.", "The solution itself came to 0.37 W/(m K), as a mean over directions. That and the figures below may be far off, and count as no values. In our tests, crystals that were too anharmonic mostly came out at 0.4 to 0.9 times their measured conductivities, but CuI at 4 times. The force constants were fitted to the forces in 70 randomly displaced supercells, with Born charges found by perturbation theory with r²SCAN.", "By direction, the solution came to 0.34 W/(m K) along a, 0.38 along b and 0.37 along c, and its principal values are 0.34, 0.38 and 0.40. The lowest lies 6° from a.", "The heat capacity is 1.41 MJ/(m³ K). In displacements as large as classical thermal motion's, the cubic forces are 27% of the harmonic ones. The strongest bonds set that figure, which says little of a loosely held atom. Over all the modes, most of which carry little heat, the phonons' widths are on average 17.8% of their frequencies, and would be 10.6% without four-phonon scattering. Four-phonon collisions make 30% of the scattering of those that carry the heat.", "Half of the heat is carried by phonons below 25 cm⁻¹, and nine tenths below 193, in a spectrum that reaches 240. Half is carried by free paths of over 2.0 nm, in modes that hold 0.90% of the heat capacity. Half is carried by phonons that are faster than 1.3 km/s, and half by those that live longer than 1.6 ps. These medians follow whichever modes still carry the heat, so more scattering can raise them.", "By frequency, in steps of 25 cm⁻¹ from zero, the shares of the heat are 50, 16, 9, 6, 1, 2, 3, 3 and 7%, with 2% above 225. By branch, counted from the lowest at each wavevector, the first 6 carry 21, 19, 15, 2, 3 and 2%, and the other 54 together 37%.", "These are the 8 modes with the largest shares of the heat on this mesh of 315 wavevectors, each with its number of equivalent wavevectors, its frequency, speed and lifetime, and their joint share: branch 3 at q = (0, 1/7, 0), ×2, 21 cm⁻¹, 3.2 km/s, 7.1 ps, 5.1%; branch 3 at q = (0, 0, 1/5), ×2, 19 cm⁻¹, 2.9 km/s, 8.4 ps, 4.2%; branch 1 at q = (0, 0, 1/5), ×2, 9 cm⁻¹, 1.5 km/s, 23 ps, 3.3%; branch 1 at q = (1/9, 0, −1/5), ×2, 9 cm⁻¹, 1.5 km/s, 20 ps, 2.7%; branch 3 at q = (1/9, 0, −1/5), ×2, 17 cm⁻¹, 2.7 km/s, 5.6 ps, 2.4%; branch 2 at q = (1/9, 1/7, −1/5), ×4, 14 cm⁻¹, 1.6 km/s, 7.7 ps, 2.1%; branch 1 at q = (1/9, 0, 0), ×2, 10 cm⁻¹, 1.7 km/s, 11 ps, 1.8%; branch 2 at q = (0, 1/7, 1/5), ×4, 16 cm⁻¹, 1.6 km/s, 5.8 ps, 1.7%. The modes nearest Γ also stand for the longer waves that the mesh misses, so their shares, and those of the lowest frequencies, depend on the mesh. The four-phonon rates are sampled at random, so the lifetime and share of a mode that is scattered mostly that way can be far off.", "It would be 18% higher without four-phonon scattering, the same with one isotope of each element, and the same by relaxation times, which treat every collision as resisting the flow. Tunnelling between modes gives 64% of it, or 0.24 W/(m K), which is left out of the shares of the heat above. Our own correction for the longest sound waves, which phono3py's mesh samples poorly, gives 6% of the conductivity. In grains of 100 nm, whose walls scatter every phonon, it is 0.36 W/(m K), or 97% as much. That includes 0.24 W/(m K) of tunnelling, which was calculated again with the walls' scattering added to the modes' widths. Of the heat in those grains, tunnelling aside, half is carried below 27 cm⁻¹ and nine tenths below 197, and the lowest three branches carry 52%. With tunnelling, the conductivity within such a grain is 0.33 W/(m K) along a, 0.37 along b and 0.36 along c. Tunnelling isn't calculated again for the mean values without four-phonon scattering and with one isotope of each element, but is held at 0.24 W/(m K).", "By the fitted force constants, the lowest optical mode at Γ is 23 cm⁻¹, with 78% of its kinetic energy on Br (40% on Br1 and 36% on Br2) and 12% on Na; and the lowest mode of the waves that double the cell, at q = (0, 0, 1/2), is 21 cm⁻¹, moving the atoms mostly along a, with 77% of its kinetic energy on Br (32% on Br1 and 25% on Br2) and 13% on Y. Under 40 cm⁻¹ the fit can be off by tens of cm⁻¹, and can hide a weak instability. A mode can be low because its atoms are heavy, so these shares needn't show which atom is held most loosely.", "At 300 K its phonons are strongly damped. Heat then also shifts their frequencies, which is left out, and can change the value by a third or more.", "A separate calculation of its harmonic spectrum, by frozen waves, found no imaginary mode at its own wavevectors."]}, "run_times": {"this_property": ["Drawing of randomly displaced supercells: 1 s on 4 vCPUs (AMD EPYC).", "r²SCAN+rVV10 single point, 74 runs: from 7 s (60 atoms, 2 k-points) to 27 s (100 atoms, 6 k-points) on 16 vCPUs (AMD EPYC), summing to 16 min.", "r²SCAN DFPT permittivity and Born charges with their ground state (20 atoms, 24 k-points, further k-points of its own for the field's response): 18 s on 16 vCPUs (AMD EPYC).", "phono3py and FourPhonon, phonon Boltzmann transport with three-phonon scattering and randomly sampled four-phonon processes, after a fit of force constants to given forces (20 atoms, 315 three-phonon q-points): 5.5 min on 16 vCPUs (AMD EPYC).", "Together these used 5.8 vCPU-hours."]}}